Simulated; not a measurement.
{"formula": "K2Na3OsO6", "space_group": "C2/m", "property": "orbital make-up of the electronic states", "method": {"name": "r²SCAN, with Löwdin's projections of the states", "program": "our DFT code", "known_error": "In our tests on 61 crystals, our DFT code and VASP agreed within 0.05 eV on a centre and 1 point on a share nine times in ten, but another choice of orbitals often changes a share by 10 to 60% of itself, and typically moves a centre by 0.1 eV, or by 0.3 for an early metal's d and 0.7 for a metal's p."}, "notes": ["Our DFT code projects the states on free atoms' orbitals, made orthogonal by Löwdin's method, and our own script averages over energy, so counts and shares are approximate.", "A shell's centre is the mean energy of the middle 80% of its filled states, over all its element's atoms, and its marks are the means around their 10% and 90% points. Its count includes its share of the bonds, so a formally empty shell has one too.", "What a shell has below the lowest energy that is counted, as in the 2s bands of N, O and F, is left out, so its count can be short.", "Energies are from the valence-band top, and states are counted down to −12 eV, or −17 for K 3p. A shell may have gaps between its marks, so its centre is a mean and needn't be a level. Weight in a distant band can pull a mark far out, and the centre too.", "The shares of the highest filled and the lowest empty state are means over any states that are degenerate with them. Those within 0.3 eV can differ, since a flatter band nearby can outweigh that state.", "The rest of the states lies in shells that aren't named, such as most elements' outer s, or in no orbital, as between the atoms. Most metals' empty p shells aren't projected on, so their neighbours' counts and shares take in part of that weight.", "These states are calculated without spin–orbit coupling, which would split Os 5d.", "The remaining notes are on the crystal's structure and ground state.", "The magnetic orders were compared without spin–orbit coupling, which is strong on Os, and can change which is lowest.", "r²SCAN can choose the wrong magnetic order, or give one to a crystal that really has none."], "caution": "The crystal's structure or ground state is in some doubt; see the notes after the results.", "structure": {"cell": {"a": 6.147, "b": 10.796, "c": 5.583, "beta": 112.29}, "sites": [["K", "4g", 0, 0.1699, 0], ["Na", "2c", 0, 0, 0.5], ["Na", "4h", 0, 0.3484, 0.5], ["Os", "2b", 0, 0.5, 0], ["O", "4i", 0.3164, 0, 0.1972], ["O", "8j", 0.1984, 0.3751, 0.2261]], "relaxed_in": "r²SCAN", "starting_structure": "a calculated one from the Alexandria database"}, "values": {"filled_shells": {"K 3p": {"electrons_per_atom": 5.9, "centre_eV": -13.2, "lower_mark_eV": -13.4, "upper_mark_eV": -13.0}, "Os 5d": {"electrons_per_atom": 4.8, "centre_eV": -6.18, "lower_mark_eV": -6.8, "upper_mark_eV": -3.0}, "O 2p": {"electrons_per_atom": 5.0, "centre_eV": -3.18, "lower_mark_eV": -6.2, "upper_mark_eV": -1.7}}, "shares_within_0.3_eV_of_the_valence_band_top_percent": {"O 2p": 52, "Os 5d": 41, "the rest": 7}, "shares_within_0.3_eV_of_the_conduction_band_bottom_percent": {"O 2p": 47, "Os 5d": 46, "the rest": 7}, "shares_of_the_highest_filled_state_percent": {"O 2p": 54, "Os 5d": 41, "the rest": 6}, "shares_of_the_lowest_empty_state_percent": {"Os 5d": 47, "O 2p": 44, "the rest": 10}}, "ground_state": {"method": "r²SCAN", "program": "our DFT code", "energy_above_hull_meV_per_atom": 47, "magnetic_order": "antiferromagnetic"}, "notes_on_the_results": {"notes": ["The highest energy at which K 3p holds most of the states is −12.94 eV, and the next band begins 5.95 eV above that.", "The remaining notes are on the crystal's structure and ground state.", "Without a U, the gap in r²SCAN of a compound with moments on an open d shell can be several times too narrow."]}, "run_times": {"this_property": ["Our DFT code, r²SCAN single point with density of states (24 atoms, 108 k-points, 726-point k-mesh for the density of states, spin-polarised): 3.5 min on 16 vCPUs (Intel Xeon)."]}}